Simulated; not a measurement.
{"material": "amorphous Ge₃₈Ga₃₀Te₃₂", "nominal_atomic_percent": {"Ga": 30.0, "Ge": 38.0, "Te": 32.0}, "how_its_cells_were_made": "A learned potential (a NEP) cooled 6 melts of about 100 atoms (starting temperature 1200 K) at 0.7 K/ps, under 0.3 GPa, and another, PET-MAD, annealed them. VASP, in r²SCAN+rVV10 without spin, then relaxed each glass's atoms and volume at 0 K. The melts were cooled under a load, which was chosen to bring six trial glasses near their measured densities. So fast a quench leaves more disorder than a real glass has, and the composition may really crystallise or unmix.", "cell": "Number 6 of 6. One cell's values scatter about the glass's.", "atoms_in_the_cell": {"Ga": 30, "Ge": 38, "Te": 32}, "structure": {"method": "A learned potential's quench, last relaxed in r²SCAN+rVV10 by our DFT code.", "cubic_cell_side_angstrom": 13.997, "positions_angstrom": {"Ga": [[5.81, 11.53, 11.7], [5.05, 4.85, 10.38], [9.73, 4.48, 6.96], [5.13, 10.92, 7.93], [7.09, 2.27, 12.38], [3.47, 4.07, 5.11], [10.62, 9.89, 4.36], [10.14, 5.96, 3.55], [1.54, 7.54, 4.67], [4.35, 4.72, 1.5], [13.24, 8.83, 8.85], [3.74, 7.92, 12.4], [9.65, 1.81, 1.47], [13.75, 3.54, 4.62], [12.14, 13.48, 3.49], [8.06, 6.19, 6.22], [8.52, 3.76, 10.95], [10.31, 11.85, 0.3], [13.75, 5.22, 12.5], [2.07, 5.6, 1.38], [4.81, 0.73, 9.6], [11.66, 2.25, 8.95], [1.98, 0.69, 2.81], [2.02, 11.79, 13.69], [1.03, 2.86, 10.35], [8.57, 11.08, 5.24], [11.18, 3.63, 0.86], [11.21, 11.65, 7.86], [6.24, 8.18, 1.53], [5.62, 13.75, 1.0]], "Ge": [[0.92, 3.8, 0.18], [1.01, 9.62, 3.29], [1.4, 3.9, 6.36], [1.49, 6.3, 6.79], [1.96, 13.62, 7.71], [6.05, 11.49, 0.17], [1.06, 5.4, 10.39], [13.69, 1.41, 3.32], [3.16, 9.5, 8.31], [13.24, 2.28, 1.06], [5.54, 6.4, 6.68], [0.13, 9.15, 11.11], [12.36, 11.89, 1.59], [2.31, 9.85, 1.21], [13.84, 6.43, 8.55], [3.22, 6.48, 10.39], [1.98, 2.33, 8.12], [6.57, 5.79, 1.73], [12.8, 0.71, 13.2], [12.81, 2.04, 11.12], [13.69, 12.44, 13.58], [2.53, 9.44, 10.68], [9.82, 0.35, 3.45], [4.7, 10.03, 1.69], [2.26, 2.6, 12.55], [8.14, 12.61, 3.42], [4.68, 11.24, 3.84], [3.36, 11.5, 11.67], [2.05, 7.67, 0.11], [12.49, 9.65, 2.58], [8.19, 11.42, 1.29], [3.5, 7.09, 8.01], [11.98, 8.23, 0.5], [10.07, 0.75, 5.92], [10.76, 6.06, 1.2], [13.86, 7.66, 13.0], [4.25, 3.03, 8.89], [12.76, 11.08, 11.76]], "Te": [[8.65, 9.02, 2.18], [7.04, 2.01, 0.99], [7.71, 4.79, 3.84], [2.14, 12.06, 4.31], [8.86, 12.78, 7.31], [5.59, 3.62, 6.71], [8.48, 5.69, 13.87], [0.89, 10.23, 7.3], [4.73, 3.67, 12.78], [2.44, 13.69, 10.44], [9.03, 2.38, 8.55], [6.14, 9.87, 5.65], [6.92, 10.25, 9.68], [10.58, 9.72, 12.64], [11.07, 3.69, 4.71], [11.65, 5.02, 8.72], [2.99, 0.26, 0.34], [4.74, 13.46, 7.27], [3.98, 2.54, 3.1], [10.7, 9.24, 8.66], [12.56, 0.97, 6.89], [12.47, 11.65, 5.5], [10.41, 7.55, 5.61], [5.75, 13.67, 3.7], [6.88, 13.99, 11.02], [4.17, 6.56, 4.28], [10.17, 0.26, 13.22], [7.4, 5.95, 10.0], [12.52, 12.81, 9.8], [6.24, 8.17, 12.8], [11.23, 4.02, 12.15], [0.07, 5.88, 3.11]]}}, "density": {"method": "The volume that VASP's r²SCAN+rVV10 gave after the learned potential's quench.", "known_error": "It was about 4% under the measured density in 32 chalcogenide glasses and films.", "g_per_cm3": 5.41}, "thermal_conductivity": {"method": "Calculated by the harmonic theory of Allen and Feldman, in r²SCAN+rVV10 without spin, by our plane-wave PAW DFT code. That relaxed the cell's atoms again at its volume, to 0.003 eV/Å, and found its force constants by perturbation theory, at 420 eV and Γ. They were interpolated to 4×4×4 wavevectors. The long-ranged forces of the Born charges are left out in this cell, where the filled and empty levels at that k-point, which may be a defect's, lie within 0.5 eV, and the levels there are smeared by 0.05 eV. A mode's diffusivity sums its couplings to the others by the heat flux, and we gave that sum's delta function a Gaussian's standard deviation of 0.43 meV, which is four spacings of the lower half of the modes. The modes have Bose–Einstein statistics, and the structure is frozen at every temperature. Anharmonicity, the long free paths of sound waves, any electrons' heat and a film's interfaces are left out.", "known_error": "It usually reads low, and it failed its check on changes. For about 35 chalcogenide glasses and films at room temperature, it gave a median of about 0.75 of the measured value, and 0.6 to 1.15 for eight in ten. Most bulk selenides read about 0.7, as did Ge₂Sb₂Te₅, the best-measured film, while one laboratory's films and two Te-rich glasses mostly read high. It followed the changes among bulk Ge–Ga–Se glasses, but among like tellurides it did worse than assuming none. Other temperatures are unchecked, and many such glasses soften or crystallise below 600 K.", "at_300_k_w_per_m_k": 0.222, "along_x_y_and_z_at_300_k_w_per_m_k": [0.207, 0.225, 0.234], "by_temperature_w_per_m_k": {"100 K": 0.195, "150 K": 0.21, "200 K": 0.217, "250 K": 0.22, "300 K": 0.222, "400 K": 0.224, "500 K": 0.225, "600 K": 0.225}, "notes_on_the_results": {"cautions": ["It had an imaginary mode of 3.8 cm⁻¹ at Γ, and was pushed along that and relaxed again."]}}, "run_times": ["r²SCAN+rVV10 relaxation, perturbation theory and Allen–Feldman sums in our DFT code (100 atoms): 6,521 s on 16 vCPUs (AMD EPYC)."]}